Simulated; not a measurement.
{"formula": "Zr3TiRu4", "space_group": "Pmmm", "property": "plasma frequency and Fermi velocity", "method": {"name": "r²SCAN", "program": "The DFT code and BoltzTraP2 26.3.1", "known_error": "In our tests on 28 metals, its plasma frequencies missed the measured ones by 13% in the median and were mostly too high, most of all in the magnets Fe and FeSn, at 1.7 and 2.6 times the measured."}, "notes": ["BoltzTraP2 interpolated the bands from 264 irreducible k-points. The sums over the Fermi surface are at 300 K, without spin–orbit coupling. The plasma frequency is Drude's, unscreened. All electrons are taken to have one mean free path λ, which isn't calculated. Correlations that make electrons heavier are left out."], "values": {"plasma_frequency_eV": 4.71, "rms_fermi_velocity_1e5_m_per_s": 7.55, "resistivity_times_mean_free_path_1e-16_ohm_m2": 17.1, "lowest_plasma_frequency_eV": 4.54, "highest_plasma_frequency_eV": 4.81, "resistivity_times_mean_free_path_along_best_axis_1e-16_ohm_m2": 16.4, "resistivity_times_mean_free_path_along_worst_axis_1e-16_ohm_m2": 18.4}, "structure": {"cell": {"a": 3.218, "b": 4.548, "c": 9.087}, "sites": [["Zr", "1a", 0, 0, 0], ["Zr", "2r", 0, 0.5, 0.2563], ["Ti", "1c", 0, 0, 0.5], ["Ru", "1f", 0.5, 0.5, 0], ["Ru", "1h", 0.5, 0.5, 0.5], ["Ru", "2s", 0.5, 0, 0.2595]], "relaxed_in": "r²SCAN", "starting_structure": "a calculated one from the Alexandria database"}, "ground_state": {"method": "r²SCAN", "program": "dft", "energy_above_hull_meV_per_atom": 32, "magnetic_order": "none"}, "notes_on_the_results": {"notes": ["The plasma frequency is 4.81 eV along a, 4.76 along b and 4.54 along c, with a root mean square of 4.71. On their own k-mesh, these sums have 0.25 states per eV and atom at the Fermi level.", "The resistivity times λ is 16.4 × 10⁻¹⁶ Ω m² along a, 16.6 along b and 18.4 along c, with a harmonic mean of 17.1."]}, "run_times": {"this_property": ["r²SCAN single point with band energies (8 atoms, 324 k-points, bands at 112 k-points): 20 s on 4 vCPUs (AMD EPYC).", "r²SCAN single point with band energies, 2 runs (8 atoms, 324 k-points): 10 s (bands at 264 k-points) and 11 s (bands at 320 k-points) on 16 vCPUs (AMD EPYC).", "BoltzTraP2, band interpolation and Boltzmann transport, 2 runs (8 atoms): 7 s (8 bands, 112 irreducible k-points) and 8 s (9 bands, 264 irreducible k-points) on 4 vCPUs (AMD EPYC).", "Together these used 7.9 vCPU-minutes."]}}